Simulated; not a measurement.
{"formula": "Ca3WO6", "space_group": "P2_1/c", "property": "point defect", "of": {"defect": "W on Ca's site", "site": ["Ca", "2a", 0, 0, 0]}, "method": {"name": "r²SCAN supercell at one k-point, searched from several starting structures in PBEsol, relaxed in VASP, given its energies by single points in our DFT code, corrected for its size, and set against HSE06's band edges, with VASP's changes of energy in a larger supercell of 200 atoms", "program": "VASP 6.6.1 for the supercells' structures, with our DFT code for their energies, our DFT code for the band edges and the permittivity, and pydefect 0.10.1 for the correction", "known_error": "This sort of defect wasn't checked systematically, but donors' levels deeper than 0.1 eV were 0.4 eV from measured ones on average, and anion vacancies' 0.6 eV; formation energies were 0.5 eV off for Schottky and Frenkel pairs, nearly all in halides, and a like calculation of neutral oxygen vacancies was 0.8 eV off; those tests had no larger supercell. All those tests but the oxygen vacancies' had VASP's energies for the supercells, and not our DFT code's. The cells weren't relaxed again in our DFT code, which would usually change the energies only slightly. A capture's relaxation and emission peak are more sensitive to that."}, "notes": ["The remaining notes are on the crystal's structure and ground state.", "A real form can lie above another if it is made at high pressure or temperature. DFT can also misrank two forms, as r²SCAN puts rutile above anatase, and hcp Co above bcc.", "In a wide-gap oxide of Ti, V, Nb, Ta, Mo or W, the gap in r²SCAN is typically 0 to 15% below the measured edge of absorption, by our tests."], "caution": "Some of these results are doubtful; see the notes after them.", "values": {"host_band_gap_eV": 4.68, "stable_charges": [4, 3, 2, 1, 0, -1, -2], "transition_levels": [{"charges": "+4/+3", "above_valence_band_eV": 3.38, "below_conduction_band_eV": 1.3}, {"charges": "+3/+2", "above_valence_band_eV": 3.65, "below_conduction_band_eV": 1.03}, {"charges": "+2/+1", "above_valence_band_eV": 3.73, "below_conduction_band_eV": 0.95}, {"charges": "+1/0", "above_valence_band_eV": 4.27, "below_conduction_band_eV": 0.41}, {"charges": "0/-1", "above_valence_band_eV": 4.39, "below_conduction_band_eV": 0.29}, {"charges": "-1/-2", "above_valence_band_eV": 4.58, "below_conduction_band_eV": 0.1}], "formation_energy_with_fermi_level_at_valence_band_top_eV": {"+4": -12.51, "+3": -9.13, "+2": -5.48, "+1": -1.75, "0": 2.52, "-1": 6.91, "-2": 11.49}, "formation_energy_with_fermi_level_in_mid_gap_eV": -3.15, "growth_for_these_energies": {"favours_the_defect": "most", "chemical_potentials_from_elements_at_0_K_eV": {"W": 0.0, "Ca": -3.14}, "in_equilibrium_with": ["elemental W", "solid CaWO₄ from the Materials Project"]}, "opposite_growth": {"chemical_potentials_from_elements_at_0_K_eV": {"W": -7.98, "Ca": -5.34}, "in_equilibrium_with": ["O₂ gas at 1000 K and 1 bar", "solid CaO from the Materials Project"], "adds_to_formation_energy_eV": 5.78}, "unpaired_electrons": {"+4": 0, "+3": 1, "+2": 2, "+1": 3, "0": 2, "-1": 1, "-2": 0}}, "structure": {"cell": {"a": 5.527, "b": 5.814, "c": 9.693, "beta": 124.47}, "sites": [["Ca", "2a", 0, 0, 0], ["Ca", "4e", 0.2265, 0.0586, 0.7431], ["W", "2d", 0.5, 0, 0.5], ["O", "4e", 0.1658, 0.1755, 0.4496], ["O", "4e", 0.2609, 0.7251, 0.4279], ["O", "4e", 0.3912, 0.0545, 0.2753]], "relaxed_in": "r²SCAN", "starting_structure": "a measured one from the Crystallography Open Database"}, "ground_state": {"method": "r²SCAN", "program": "our DFT code", "energy_above_hull_meV_per_atom": 8, "magnetic_order": "none"}, "notes_on_the_results": {"notes": ["Charges from +4 to −2 were calculated, in a supercell of 80 atoms whose images lie 11.1 Å apart. There, at one mean-value k-point, away from Γ, VASP relaxed 58 defect structures with PBEsol, and then, with r²SCAN, the best at each charge that the defect held. A relaxation stops, often at its first step in the second functional, once it is predicted to gain under 4 meV more in the first or 8 meV in the second, and that gain is counted. One that runs out of steps may have up to 50 meV left. The size correction (after Kumagai and Oba) uses a static permittivity of 19 to 33 by axis. Each of two sites of Ca had its own search through the charges. The numbers here are for the site Ca1, on which the defect costs least in r²SCAN, to within 0.05 eV, at a charge of 0.", "Aligned by the mean electrostatic potential, HSE06's valence-band top lies 0.73 eV below r²SCAN's, and its conduction-band bottom 0.42 eV above r²SCAN's, whose gap is 3.53 eV with the supercell's settings. These values leave out spin–orbit coupling, which narrows the ground state's gap by 0.07 eV. Unless it is said below, a deep level stays put while those edges move, so its depth changes by that edge's shift.", "The formation energies and levels are from single points in our DFT code with r²SCAN, at the same k-point, on the structures that VASP relaxed: the perfect cell's and the defect's at charges of +4, +3, +2, +1, 0, −1 and −2. The elements' energies are our DFT code's too, as the chemical potentials are. The structures, the spins, the orbitals that decide which states count, the changes in the larger supercell and the relaxation that follows a capture are VASP's. So are r²SCAN's own gap and band edges above, and the energy by which the perfect crystal traps a carrier, which therefore compares only roughly with the energies here. Any other structure's energy is VASP's, plus the two codes' difference at the nearest of those charges.", "With r²SCAN, VASP also relaxed the states that are stable or nearly so in a larger supercell, of 200 atoms whose images lie 14.8 Å apart, and corrected them likewise. That changed their energies by +0.81 eV at +4, +0.37 eV at +3, +0.10 eV at +2, −0.01 eV at +1, −0.08 eV at 0, −0.13 eV at −1 and −0.15 eV at −2. The results include those changes, while the structures, the relaxation that follows a capture and any other state's energy are the first cell's. Counting from the valence-band top, the first cell alone gave (+4/+3) at 3.82 eV; (+3/+1) at 3.88 eV; (+1/0) at 4.33 eV; (0/−1) at 4.44 eV; (−1/−2) at 4.60 eV. A still larger cell might move (+4/+3), (+3/+2), (+2/+1) and the formation energy by up to as much again, either way.", "At a charge of +4, it has 6 O at 1.93 to 1.97 Å, where Ca had 6 O at 2.27 to 2.33 Å. At a charge of +3, with one unpaired electron and 69% of the atoms' spin on one W, it has 6 O at 1.91 to 2.05 Å, where Ca had 6 O at 2.27 to 2.33 Å. At a charge of +2, with two unpaired electrons and 69% of the atoms' spin on one W, it has 6 O at 2.01 to 2.08 Å, where Ca had 6 O at 2.27 to 2.33 Å. At a charge of +1, with three unpaired electrons and 65% of the atoms' spin on one W, it has 6 O at 2.07 Å, where Ca had 6 O at 2.27 to 2.33 Å. At a charge of 0, with two unpaired electrons and 75% of the atoms' spin on one W, it has 6 O at 2.06 to 2.09 Å, where Ca had 6 O at 2.27 to 2.33 Å.", "No figures are given for its capture of a hole at a charge of +3, since the larger supercell changed the energies of the two charges very unequally, but the atoms' relaxation between them was calculated only in the smaller one.", "Where W has a partly filled d or f shell, its levels are less sure, since r²SCAN misplaces such a shell. That near the conduction-band bottom, and at so high a charge, (−1/−2) may not lie in the gap at all, given the error of the correction for the cell's size.", "The levels on the other site are only for information, and are from r²SCAN's energies in the first supercell, counted from HSE06's valence-band top. On Ca2 it costs 2.95 eV more in mid-gap, and has (+4/+3) at 2.73 eV; (+3/+2) at 3.77 eV; (+2/+1) not settled; (+1/0) not settled. So a lower state on another site may have been missed.", "O₂ is taken as no richer than at 1000 K and 1 bar, and all else is at 0 K. With the Fermi level less than 3.13 eV above the valence-band top its energy is below zero, so it would form until it had pushed the Fermi level back.", "The level (0/−1) lies inside r²SCAN's own conduction band, and would leave the gap if it moved with that edge to HSE06's. The level (−1/−2) lies inside r²SCAN's own conduction band, and would leave the gap if it moved with that edge to HSE06's. By this method, the last electron at a charge of −1 and −2 is bound hardly more deeply, if at all, than one that traps itself in the perfect crystal, which gains 0.46 eV with its self-interaction avoided. So it may belong or pass to the host, and those charges may not be stable. The charges +2, 0 and −1 are stable by 0.09 eV at most, which is within this method's error, so they may not all be stable. Its structure at a charge of −1 and −2 isn't described here, and may differ by bonds that are broken or made. Each charge's spin was chosen at a k-point that splits degenerate levels, and in PBEsol unless another came close there, so a higher one may be the true one. Only the nearest neighbours are listed, so longer bonds may be left out. An element's sites are numbered in the order in which the structure lists them. In such a compound of W, HSE06's gap may be too wide as well as too narrow, and the levels' depths err with it. The edges' error also passes into the formation energies of charged states, and of those with a shallow or localised carrier.", "The remaining notes are on the crystal's structure and ground state.", "The crystal lies 8 meV per atom above another structure of this formula, one from the Materials Project in space group R-3."]}, "run_times": {"this_property": ["Our DFT code, r²SCAN single point (20 atoms, 36 k-points): 11 s on 4 vCPUs (Intel Xeon Platinum 8488C).", "Our DFT code, HSE06 single point with band energies (20 atoms, 24 k-points, bands at 6 k-points): 92 s on 16 vCPUs (Intel Xeon).", "Our DFT code, r²SCAN single point with band energies (20 atoms, 72 k-points, bands at 4 k-points): 17 s on 4 vCPUs (Intel Xeon).", "Our DFT code, r²SCAN DFPT Γ-point phonons, permittivity and Born charges with their ground state (20 atoms, 36 k-points, further k-points of its own for the field's response): 55 s on 16 vCPUs (AMD EPYC).", "pydefect, finite-size charge corrections, 66 runs: 2 to 6 s each on 4 vCPUs, summing to 2.4 min.", "Our DFT code, r²SCAN single point, 8 runs (80 atoms, 1 k-point): from 25 s to 61 s (spin-polarised, charged cell) on 4 vCPUs (Intel Xeon), summing to 5.8 min.", "Its runs, timed or not, include those on the perfect crystal, and any on an element, but not those behind its hull of competing phases."]}}